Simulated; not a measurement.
{"formula": "Ta3VW6", "space_group": "P2_1/m", "property": "orbital make-up of the electronic states", "method": {"name": "r²SCAN, with Löwdin's projections of the states", "program": "our DFT code", "known_error": "In our tests on 61 crystals, our DFT code and VASP agreed within 0.05 eV on a centre and 1 point on a share nine times in ten, but another choice of orbitals often changes a share by 10 to 60% of itself, and typically moves a centre by 0.1 eV, or by 0.3 for an early metal's d and 0.7 for a metal's p."}, "notes": ["Our DFT code projects the states on free atoms' orbitals, made orthogonal by Löwdin's method, and our own script averages over energy, so counts and shares are approximate.", "A shell's centre is the mean energy of the middle 80% of its filled states, over all its element's atoms, and its marks are the means around their 10% and 90% points. Its count includes its share of the bonds, so a formally empty shell has one too.", "Energies are from the Fermi level, and states are counted down to −17 eV. A shell may have gaps between its marks, so its centre is a mean and needn't be a level. Weight in a distant band can pull a mark far out, and the centre too.", "Densities of states are of both spins, and are converged to about 5%, except beside narrow peaks and in dips. Those at the Fermi level are averaged over about 0.1 eV, so beside a steep edge they take in its tail.", "The rest of the states lies in shells that aren't named, such as most elements' outer s, or in no orbital, as between the atoms. Most metals' empty p shells aren't projected on, so their neighbours' counts and shares take in part of that weight.", "These states are calculated without spin–orbit coupling, which would split Ta 5d and W 5d."], "values": {"filled_shells": {"Ta 5d": {"electrons_per_atom": 4.0, "centre_eV": -2.27, "lower_mark_eV": -4.5, "upper_mark_eV": -0.6}, "V 3d": {"electrons_per_atom": 3.9, "centre_eV": -1.51, "lower_mark_eV": -3.7, "upper_mark_eV": -0.4}, "W 5d": {"electrons_per_atom": 5.0, "centre_eV": -2.29, "lower_mark_eV": -4.4, "upper_mark_eV": -0.6}}, "states_at_the_fermi_level_per_eV_per_atom": 0.5, "mean_states_per_eV_per_atom_in_ranges_from_the_fermi_level": {"−1.5 to 0 eV": 1.21, "−0.3 to 0 eV": 0.77, "0 to 0.3 eV": 0.42, "0 to 1.5 eV": 0.4}, "shares_at_the_fermi_level_percent": {"W 5d": 49, "Ta 5d": 20, "V 3d": 11, "the rest": 20}, "states_at_the_fermi_level_per_eV_per_atom_of_its_element": {"Ta 5d": 0.33, "V 3d": 0.54, "W 5d": 0.41}}, "structure": {"cell": {"a": 7.811, "b": 4.5, "c": 9.549, "beta": 105.78}, "sites": [["Ta", "2e", 0.0517, 0.25, 0.4015], ["Ta", "2e", 0.2507, 0.25, 0.0006], ["Ta", "2e", 0.8479, 0.25, 0.7979], ["V", "2e", 0.4507, 0.25, 0.5984], ["W", "2e", 0.1564, 0.25, 0.6986], ["W", "2e", 0.3585, 0.25, 0.3062], ["W", "2e", 0.5463, 0.25, 0.8969], ["W", "2e", 0.6489, 0.25, 0.2019], ["W", "2e", 0.741, 0.25, 0.4974], ["W", "2e", 0.9475, 0.25, 0.1015]], "relaxed_in": "r²SCAN", "starting_structure": "a calculated one from the Alexandria database"}, "ground_state": {"method": "r²SCAN", "program": "our DFT code", "energy_above_hull_meV_per_atom": 40, "magnetic_order": "none"}, "notes_on_the_results": {"notes": ["Within 1.5 eV of the Fermi level the density of states, per eV and atom and averaged over about 0.1 eV, is highest (1.64) at −0.90 eV. It stays above half of that from −2.63 to −0.18 eV, which reaches beyond those 1.5 eV. Within 1.5 eV of the Fermi level it is lowest (0.33) at +0.80 eV."]}, "run_times": {"this_property": ["Our DFT code, r²SCAN single point with density of states (20 atoms, 160 k-points, 945-point k-mesh for the density of states): 2.5 min on 16 vCPUs (Intel Xeon)."]}}